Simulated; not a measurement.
{"series": "Nb on Ga's site in different crystals, at a charge of +1, as a scatterer of heat", "what_changes": "the host, in order of its own conductivity", "about": "These values are gathered from the members' own records, and the series may have further members that aren't given here. A pair of members is compared in the methods that have both. The methods disagree on it if two put it in opposite orders, each by more than any stated margin, and it's otherwise too close to tell if one is within that margin. Signs are counted likewise. A percentage is null where the mean size is within the margin. Agreement between methods doesn't show that they're right.", "quantities": [{"quantity": "the thermal resistivity that 1e20 defects per cm³ add at 300 K, in m K/kW", "methods_and_checks": ["Each value is from VASP's force constants in that method, our T-matrix for one defect, and phono3py's Boltzmann equation, with our own sum over the three lowest branches. HSE06 and PBEsol take part of their force constants from r²SCAN, so the three aren't independent. Scattering by free carriers is left out, and for dopants that give them the measured added resistivity is typically four times r²SCAN's. For other impurities r²SCAN's is typically off by a factor of 1.6, either way. Both missed our pass mark of 1.5. Defects nearly always lower the conductivity, so the tally of signs says little here."], "members": [{"member": "β-Ga2O3", "note": "It's at 4i (0.3412, 0, 0.1853).", "r²SCAN": 5.08, "HSE06": 4.44, "PBEsol": 5.27}, {"member": "GaAs", "r²SCAN": 17.6, "HSE06": 14.2}, {"member": "GaN", "r²SCAN": 5.72, "HSE06": 5.42, "PBEsol": 5.36}], "agreement": {"all methods": {"on_each_member's_sign": {"agree": 3, "disagree": 0}, "on_each_pair's_order": {"agree": 3, "disagree": 0}}, "HSE06 against r²SCAN": {"on_each_member's_sign": {"agree": 3, "disagree": 0}, "on_each_pair's_order": {"agree": 3, "disagree": 0}, "mean_difference": -1.45, "mean_absolute_difference_as_percent_of_the_mean_size": 15.3, "mean_absolute_difference_in_changes_between_members_as_percent_of_their_mean_size": 24.8}, "PBEsol against r²SCAN": {"on_each_member's_sign": {"agree": 2, "disagree": 0}, "on_each_pair's_order": {"agree": 1, "disagree": 0}, "mean_difference": -0.085, "mean_absolute_difference_as_percent_of_the_mean_size": 5.1, "mean_absolute_difference_in_changes_between_members_as_percent_of_their_mean_size": 85.9}}}, {"quantity": "the fall in the conductivity, as a mean over directions, at 300 K with 1e20 defects per cm³, in per cent", "methods_and_checks": ["Each value is from VASP's force constants in that method, our T-matrix for one defect, and phono3py's Boltzmann equation, with our own sum over the three lowest branches. HSE06 and PBEsol take part of their force constants from r²SCAN, so the three aren't independent. Scattering by free carriers is left out, and for dopants that give them the measured added resistivity is typically four times r²SCAN's. For other impurities r²SCAN's is typically off by a factor of 1.6, either way. Both missed our pass mark of 1.5. Defects nearly always lower the conductivity, so the tally of signs says little here."], "members": [{"member": "β-Ga2O3", "note": "It's at 4i (0.3412, 0, 0.1853).", "r²SCAN": 8.8, "HSE06": 6.8, "PBEsol": 8.3}, {"member": "GaAs", "r²SCAN": 43.2, "HSE06": 39.9}, {"member": "GaN", "r²SCAN": 57.5, "HSE06": 56.0, "PBEsol": 54.2}], "agreement": {"margin": 1.0, "all methods": {"on_each_member's_sign": {"agree": 3, "disagree": 0}, "on_each_pair's_order": {"agree": 3, "disagree": 0}}, "HSE06 against r²SCAN": {"on_each_member's_sign": {"agree": 3, "disagree": 0}, "on_each_pair's_order": {"agree": 3, "disagree": 0}, "mean_difference": -2.27, "mean_absolute_difference_as_percent_of_the_mean_size": 6.2, "mean_absolute_difference_in_changes_between_members_as_percent_of_their_mean_size": 3.7}, "PBEsol against r²SCAN": {"on_each_member's_sign": {"agree": 2, "disagree": 0}, "on_each_pair's_order": {"agree": 1, "disagree": 0}, "mean_difference": -1.9, "mean_absolute_difference_as_percent_of_the_mean_size": 5.7, "mean_absolute_difference_in_changes_between_members_as_percent_of_their_mean_size": 5.7}}}, {"quantity": "the guest's mean stiffness against being moved alone, as a change in per cent from that of the atom that it replaces", "methods_and_checks": ["Each value is from VASP's force constants in that method, our T-matrix for one defect, and phono3py's Boltzmann equation, with our own sum over the three lowest branches. HSE06 and PBEsol take part of their force constants from r²SCAN, so the three aren't independent. Scattering by free carriers is left out, and for dopants that give them the measured added resistivity is typically four times r²SCAN's. For other impurities r²SCAN's is typically off by a factor of 1.6, either way. Both missed our pass mark of 1.5."], "members": [{"member": "β-Ga2O3", "note": "It's at 4i (0.3412, 0, 0.1853).", "r²SCAN": 54.0, "HSE06": 63.0, "PBEsol": 62.0}, {"member": "GaAs", "r²SCAN": 48.0, "HSE06": 43.0}, {"member": "GaN", "r²SCAN": 16.0, "HSE06": 18.0, "PBEsol": 20.0}], "agreement": {"margin": 2.0, "all methods": {"on_each_member's_sign": {"agree": 3, "disagree": 0}, "on_each_pair's_order": {"agree": 3, "disagree": 0}}, "HSE06 against r²SCAN": {"on_each_member's_sign": {"agree": 3, "disagree": 0}, "on_each_pair's_order": {"agree": 3, "disagree": 0}, "mean_difference": 2.0, "mean_absolute_difference_as_percent_of_the_mean_size": 13.6, "mean_absolute_difference_in_changes_between_members_as_percent_of_their_mean_size": 36.8}, "PBEsol against r²SCAN": {"on_each_member's_sign": {"agree": 2, "disagree": 0}, "on_each_pair's_order": {"agree": 1, "disagree": 0}, "mean_difference": 6.0, "mean_absolute_difference_as_percent_of_the_mean_size": 17.1, "mean_absolute_difference_in_changes_between_members_as_percent_of_their_mean_size": 10.5}}}]}